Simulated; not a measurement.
{"material": "amorphous SiO₂/largely crystalline HfO₂ with an oxide layer of Lu", "family": "dipole layers between amorphous silica and largely crystalline hafnia", "design": {"dopant": "Lu", "codopant": null, "share": 50}, "added_cations_1e14_per_cm2": {"Lu": 7.26}, "method": "Learned potentials made this structure. NEP89 quenched the two films, and PET-MAD relaxed them, and then, with every mass set to 25 u, melted the middle of the stack at 5000 K, held it at 3200 K for 4.5 ps, cooled it to 1400 K in 9 ps and then to 100 K, and relaxed it. r²SCAN at 500 eV (PAW, Γ point, dipole correction) then relaxed it for up to 12 steps, towards 0.12 eV/Å. Atoms tagged 0 stayed where the potentials put them, and those tagged 2 moved as one body. The undoped stacks' and crystalline oxides' values were calculated beforehand in the DFT code, with the same PAW files. A threshold shift is the vacuum step of a blank, which is the same stack with a layer of HfO₂, less this stack's.", "check_against_measurements": "This method missed its check: for six elements, differences between mean shifts were 0.32 V off, where 0.25 was allowed and predicting no change gives 0.44. That supports a large change's direction, and not its size. The other quantities are unchecked. No measured shift was compared for Lu.", "limits": "There is no silicon channel, gate metal or fixed charge, and the layer was put at the interface by hand. The potentials have no explicit long-range electrostatics. PET-MAD's energies favour large dipoles more than r²SCAN's do, so it probably exaggerates differences between layers. The slab's free faces can set its gap. The melt's height is fixed by an assumed volume for each oxide, which the added thickness mostly repeats.", "note": "This is one small glass. Its step scatters from glass to glass by 0.6 to 1.2 V, depending on the layer, so only the mean of many is a prediction. A state's shares are as the DFT code divides it among the atoms, and another division would give other shares.", "zero_of_the_shifts": "The blank only adds HfO₂ to HfO₂, which should shift nothing, yet its vacuum step lies 0.26 ± 0.05 V from that of the stack with no layer, for an unknown cause. So the zero of these shifts is unsure by about that much, and those from the blank were mostly more negative than the measured ones. This layer's mean shift is negative from the blank and positive from the stack with no layer, so the calculation doesn't show which way it moves a threshold.", "threshold_shift_of_all_cells_V": {"mean": -0.252, "standard_error": 0.076, "cells": 128, "mean_from_the_stack_with_no_layer": 0.013}, "r2SCAN": {"vacuum_step_hafnia_less_silica_eV": -1.267, "slab_gap_eV": 3.981, "highest_filled_state_shares": {"Si": 0.0, "O": 0.96, "Hf": 0.04, "Lu": 0.0}, "lowest_empty_state_shares": {"Si": 0.02, "O": 0.51, "Hf": 0.43, "Lu": 0.04}, "threshold_shift_V": -0.106, "largest_force_left_eV_per_angstrom": 1.021, "dopants": {"Lu": {"effective_coordination_number": 5.41, "oxygen_bond_angstrom": 2.206, "share_of_its_oxygens_on_Si": 0.59, "share_of_its_oxygens_on_Hf": 0.48}}, "Si_O_Si_bridges": 38, "oxygens_on_one_Si": 20, "O_O_bonds": 0}, "structure_from_the_learned_potentials": {"cell_angstrom": [10.5, 10.5, 29.0], "elements": "Si Si Si O Si O Si O O O O Si Si Si Si O O Si O Si Si O O Si O Si O O Si O O Si O Si O Si Si O Si Si Si O O O O O O O O Si O O O O Si O O O O O O O O O O O O O O O O O O Hf Hf O O O O O O O O O Hf O O O O O O O O Hf O O O Hf O Hf O O Hf O Hf Hf Hf O O O Hf O O Hf Hf O O Hf O O Hf Hf O O O Hf Hf O O Hf Hf O Hf O O O O Hf Hf O O Hf O O Lu Lu O Lu O O O O O Lu Lu O O O O O O Lu Lu Lu", "tags": "10111100011101110101110110100110100001000111000001010100100100000101011121111211211122212221211122121122112222222211222211212111121121211212122111111111111111111111", "positions_angstrom": [[0.151, 6.627, 15.34], [4.583, 10.281, 6.183], [4.251, 7.185, 10.493], [9.85, 10.385, 12.19], [8.531, 6.644, 11.989], [8.412, 3.753, 10.126], [7.96, 3.932, 8.568], [3.571, 0.845, 5.425], [2.392, 4.998, 7.687], [5.505, 4.544, 10.682], [5.679, 6.982, 9.698], [3.277, 3.372, 12.866], [2.43, 1.911, 5.942], [3.601, 10.03, 11.236], [4.824, 3.119, 10.493], [3.282, 0.678, 10.075], [4.439, 0.126, 7.786], [0.434, 3.98, 13.65], [9.932, 1.533, 7.441], [8.736, 3.63, 11.697], [9.226, 10.085, 10.738], [3.372, 2.062, 13.771], [4.771, 2.489, 8.964], [4.783, 8.989, 16.706], [5.653, 2.083, 11.386], [3.667, 1.329, 8.587], [3.15, 6.265, 9.767], [2.744, 3.464, 5.514], [8.448, 7.494, 6.74], [7.154, 7.308, 12.554], [4.452, 4.301, 13.564], [3.612, 7.319, 6.47], [0.339, 2.544, 14.325], [7.721, 10.218, 6.001], [0.664, 5.128, 5.821], [2.115, 6.365, 8.518], [6.062, 6.389, 8.208], [8.23, 2.252, 12.396], [2.249, 4.91, 6.062], [8.604, 1.15, 8.295], [9.87, 1.815, 5.837], [2.009, 4.378, 13.269], [10.175, 8.836, 10.243], [8.709, 6.667, 10.348], [9.361, 3.34, 5.5], [0.924, 1.578, 5.372], [7.606, 2.42, 8.11], [9.434, 7.773, 8.017], [8.337, 8.736, 5.699], [9.882, 7.406, 9.494], [4.711, 6.505, 7.348], [3.708, 8.695, 10.329], [7.852, 10.403, 7.614], [7.631, 9.865, 10.877], [9.651, 4.77, 6.243], [9.295, 4.494, 7.816], [0.701, 6.506, 9.302], [6.132, 10.405, 5.656], [3.072, 6.178, 5.414], [8.059, 5.031, 12.322], [4.128, 8.732, 5.884], [7.008, 7.414, 7.433], [8.808, 6.131, 5.909], [6.715, 4.896, 8.198], [2.352, 7.602, 7.48], [9.88, 7.151, 12.606], [8.712, 0.802, 5.258], [8.764, 0.608, 16.007], [2.51, 1.845, 7.569], [9.265, 0.862, 9.736], [5.012, 10.05, 12.148], [10.267, 3.9, 12.153], [8.67, 1.678, 23.669], [3.608, 7.082, 19.614], [0.255, 10.342, 19.489], [4.68, 10.068, 17.901], [0.585, 10.137, 14.534], [8.64, 3.428, 21.714], [7.793, 6.935, 17.744], [5.385, 2.187, 17.527], [0.985, 8.664, 23.742], [7.221, 8.536, 19.924], [7.232, 10.242, 13.767], [4.701, 8.683, 20.122], [4.794, 5.166, 22.199], [8.673, 8.67, 23.678], [8.637, 10.417, 21.722], [3.357, 3.384, 18.51], [5.914, 3.419, 21.902], [3.424, 1.67, 23.681], [8.642, 6.928, 21.713], [5.127, 1.591, 19.952], [0.67, 6.922, 21.913], [1.858, 4.45, 17.661], [9.852, 1.616, 20.008], [4.698, 5.348, 19.97], [3.425, 8.661, 23.669], [7.384, 6.919, 23.295], [10.374, 9.173, 17.858], [10.05, 5.174, 22.2], [7.753, 2.976, 18.238], [6.486, 2.422, 15.18], [7.378, 3.424, 23.295], [3.39, 6.899, 21.721], [7.895, 6.691, 19.802], [3.563, 1.363, 18.332], [10.05, 8.669, 22.212], [3.384, 10.423, 21.724], [3.385, 3.41, 21.715], [3.423, 5.157, 23.675], [10.05, 1.671, 22.207], [0.983, 1.672, 23.737], [0.98, 5.172, 23.733], [7.381, 10.421, 23.303], [6.785, 0.679, 12.094], [5.611, 4.747, 17.265], [0.662, 3.421, 21.916], [2.134, 10.417, 23.312], [6.234, 8.667, 23.726], [0.663, 10.419, 21.929], [5.61, 3.723, 19.039], [6.145, 6.505, 16.653], [6.229, 5.17, 23.724], [7.244, 4.812, 19.777], [8.67, 5.178, 23.665], [9.196, 3.524, 19.44], [6.106, 10.101, 19.607], [3.07, 1.482, 16.398], [7.304, 0.024, 18.082], [2.133, 6.913, 23.305], [0.502, 7.274, 18.798], [9.769, 5.627, 19.797], [4.793, 1.671, 22.204], [10.007, 8.491, 20.162], [6.231, 1.676, 23.728], [1.933, 0.643, 19.1], [3.964, 9.248, 15.329], [4.801, 8.665, 22.202], [7.276, 1.678, 16.811], [5.909, 10.42, 21.918], [2.038, 8.331, 19.33], [2.134, 3.417, 23.303], [5.916, 6.916, 21.904], [2.944, 4.712, 15.959], [8.574, 9.092, 16.727], [5.91, 5.436, 12.493], [0.641, 6.312, 16.913], [0.66, 8.787, 12.94], [4.362, 6.914, 12.13], [2.035, 5.839, 19.044], [10.393, 5.139, 14.655], [1.462, 7.238, 14.508], [4.528, 7.492, 17.48], [3.238, 6.037, 14.372], [2.533, 0.334, 14.66], [2.472, 9.884, 12.408], [3.349, 3.231, 11.27], [9.395, 7.62, 15.393], [6.31, 8.678, 16.115], [0.172, 3.57, 18.133], [5.438, 6.524, 14.738], [4.524, 3.046, 15.688], [5.88, 8.612, 13.738], [9.469, 0.969, 14.061]]}, "structure_after_r2SCAN": {"cell_angstrom": [10.5, 10.5, 29.0], "elements": "Si Si Si O Si O Si O O O O Si Si Si Si O O Si O Si Si O O Si O Si O O Si O O Si O Si O Si Si O Si Si Si O O O O O O O O Si O O O O Si O O O O O O O O O O O O O O O O O O Hf Hf O O O O O O O O O Hf O O O O O O O O Hf O O O Hf O Hf O O Hf O Hf Hf Hf O O O Hf O O Hf Hf O O Hf O O Hf Hf O O O Hf Hf O O Hf Hf O Hf O O O O Hf Hf O O Hf O O Lu Lu O Lu O O O O O Lu Lu O O O O O O Lu Lu Lu", "tags": "10111100011101110101110110100110100001000111000001010100100100000101011121111211211122212221211122121122112222222211222211212111121121211212122111111111111111111111", "positions_angstrom": [[0.092, 6.674, 14.954], [4.583, 10.281, 6.183], [4.319, 7.228, 10.429], [9.752, 10.418, 12.228], [8.574, 6.494, 11.823], [8.373, 3.66, 10.116], [7.96, 3.932, 8.568], [3.571, 0.845, 5.425], [2.392, 4.998, 7.687], [5.511, 4.58, 10.545], [5.746, 6.988, 9.688], [3.149, 3.466, 12.576], [2.43, 1.911, 5.942], [3.577, 10.028, 11.15], [4.806, 3.165, 10.437], [3.242, 0.707, 10.057], [4.439, 0.126, 7.786], [0.453, 4.089, 13.43], [9.932, 1.533, 7.441], [8.743, 3.532, 11.658], [8.943, 10.17, 10.853], [3.124, 2.109, 13.402], [4.771, 2.489, 8.964], [4.651, 8.684, 16.38], [5.522, 2.221, 11.525], [3.667, 1.329, 8.587], [3.165, 6.336, 9.763], [2.744, 3.464, 5.514], [8.448, 7.494, 6.74], [7.246, 7.232, 12.376], [4.368, 4.291, 13.329], [3.612, 7.319, 6.47], [0.498, 2.789, 14.345], [7.721, 10.218, 6.001], [0.664, 5.128, 5.821], [2.115, 6.365, 8.518], [6.062, 6.389, 8.208], [8.233, 2.244, 12.501], [2.249, 4.91, 6.062], [8.604, 1.15, 8.295], [9.87, 1.815, 5.837], [1.963, 4.578, 12.958], [9.776, 8.821, 10.335], [8.645, 6.466, 10.177], [9.361, 3.34, 5.5], [0.924, 1.578, 5.372], [7.606, 2.42, 8.11], [9.434, 7.773, 8.017], [8.337, 8.736, 5.699], [9.809, 7.391, 9.502], [4.711, 6.505, 7.348], [3.964, 8.78, 10.205], [7.852, 10.403, 7.614], [7.364, 10.202, 11.205], [9.651, 4.77, 6.243], [9.295, 4.494, 7.816], [0.72, 6.614, 9.336], [6.132, 10.405, 5.656], [3.072, 6.178, 5.414], [8.106, 4.928, 12.298], [4.128, 8.732, 5.884], [7.008, 7.414, 7.433], [8.808, 6.131, 5.909], [6.715, 4.896, 8.198], [2.352, 7.602, 7.48], [9.997, 6.961, 12.265], [8.712, 0.802, 5.258], [8.832, 0.727, 15.797], [2.51, 1.845, 7.569], [9.17, 0.838, 9.759], [4.774, 10.194, 12.347], [10.312, 3.727, 11.962], [8.427, 1.498, 23.181], [3.391, 6.911, 19.153], [0.094, 10.152, 19.017], [4.464, 9.859, 17.46], [0.807, 10.189, 14.374], [8.397, 3.249, 21.227], [7.905, 6.728, 17.229], [5.23, 2.047, 17.091], [0.743, 8.484, 23.254], [6.932, 8.311, 19.32], [7.112, 10.026, 14.004], [4.453, 8.538, 19.657], [4.552, 4.986, 21.711], [8.431, 8.491, 23.19], [8.394, 10.238, 21.235], [3.142, 3.222, 17.978], [5.672, 3.24, 21.414], [3.182, 1.491, 23.193], [8.4, 6.749, 21.225], [4.907, 1.412, 19.481], [0.427, 6.743, 21.425], [1.653, 4.318, 17.186], [9.674, 1.436, 19.523], [4.472, 5.165, 19.491], [3.183, 8.482, 23.181], [7.141, 6.74, 22.807], [10.149, 9.016, 17.418], [9.807, 4.995, 21.712], [7.559, 2.818, 17.769], [6.168, 2.041, 14.586], [7.136, 3.244, 22.807], [3.148, 6.72, 21.233], [7.806, 6.564, 19.293], [3.387, 1.207, 17.866], [9.807, 8.49, 21.724], [3.142, 10.243, 21.236], [3.143, 3.231, 21.227], [3.181, 4.978, 23.187], [9.808, 1.492, 21.719], [0.741, 1.493, 23.249], [0.738, 4.992, 23.245], [7.139, 10.242, 22.815], [6.581, 0.92, 12.603], [5.471, 4.53, 16.797], [0.42, 3.242, 21.428], [1.892, 10.238, 22.824], [5.992, 8.488, 23.239], [0.421, 10.24, 21.441], [5.442, 3.567, 18.59], [6.16, 6.293, 16.358], [5.986, 4.991, 23.236], [7.046, 4.738, 19.246], [8.428, 4.999, 23.178], [9.047, 3.339, 18.937], [5.876, 9.929, 19.128], [3.064, 1.287, 15.921], [7.057, -0.098, 17.568], [1.891, 6.734, 22.818], [0.289, 7.106, 18.378], [9.633, 5.402, 19.385], [4.551, 1.492, 21.717], [9.693, 8.267, 19.674], [5.989, 1.497, 23.24], [1.704, 0.512, 18.522], [3.911, 8.8, 14.94], [4.559, 8.486, 21.714], [7.068, 1.511, 16.347], [5.667, 10.241, 21.43], [1.79, 8.2, 18.939], [1.891, 3.238, 22.816], [5.673, 6.736, 21.416], [2.791, 4.697, 15.591], [8.419, 9.102, 16.158], [5.963, 5.358, 12.38], [0.45, 6.264, 16.51], [0.495, 8.734, 12.802], [4.445, 6.969, 12.064], [1.836, 5.683, 18.584], [10.21, 5.233, 14.288], [1.459, 7.231, 14.229], [4.394, 7.207, 17.138], [3.262, 6.132, 14.124], [2.788, 0.11, 14.174], [2.3, 9.696, 12.099], [3.253, 3.374, 10.986], [9.468, 7.811, 14.814], [6.205, 8.41, 15.915], [-0.049, 3.423, 17.596], [5.576, 6.325, 14.462], [4.304, 2.979, 15.319], [5.852, 8.45, 13.5], [9.841, 1.122, 14.022]]}, "run_times": ["melt and quench of 2 cells with the learned potential PET-MAD, 64 runs (164 atoms): 2,737 to 4,659 s each on 4 vCPUs (AMD EPYC, Intel Xeon).", "r²SCAN relaxation, 128 runs (164 atoms): 130 to 1,307 s each on 16 vCPUs (AMD EPYC, Intel Xeon).", "HSE06 single point, 4 runs (164 atoms): 473 to 563 s each on 16 vCPUs (AMD EPYC)."]}